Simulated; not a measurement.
{"formula": "BaSr2Ir", "space_group": "Cmcm", "property": "Bader charges", "method": {"name": "r²SCAN+rVV10, with Bader's analysis of the density", "program": "our DFT code", "known_error": "In our tests on over 100 crystals, our DFT code's and VASP's mean charges of an element differed by 0.01 e in the median, and by about 0.3 e at most, in perchlorates, where our DFT code's match a calculation with all the electrons."}, "notes": ["A Bader charge is not an oxidation state: in a salt it's usually smaller, and in an alloy it also counts how the atoms share the space.", "Our own script averages the atoms' charges, and gives any maximum of the density on a bond between two like atoms of a non-metal or metalloid to those atoms.", "Electrons between the atoms, as in an electride, count as an atom's unless the density has a maximum there.", "The values leave out spin–orbit coupling."], "values": {"mean_charges_e": {"Ba": 0.75, "Sr": 0.86, "Ir": -2.46}, "mean_basin_volumes_Å3": {"Ba": 39.2, "Sr": 32.5, "Ir": 47.1}}, "structure": {"cell": {"a": 4.282, "b": 14.206, "c": 9.952}, "sites": [["Ba", "4c", 0, 0.09, 0.25], ["Sr", "8f", 0, 0.3429, 0.0737], ["Ir", "4c", 0, 0.7398, 0.25]], "relaxed_in": "r²SCAN+rVV10", "starting_structure": "a calculated one from the Alexandria database"}, "ground_state": {"method": "r²SCAN+rVV10", "program": "our DFT code", "energy_above_hull_meV_per_atom": 42, "magnetic_order": "none"}, "run_times": {"this_property": ["Our DFT code, r²SCAN+rVV10 single point with Bader charges (8 atoms, 288 k-points): 14 s on 16 vCPUs (AMD EPYC)."]}}